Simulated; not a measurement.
{"formula": "HgFeO3", "space_group": "P2_1/m", "property": "electric field gradients and quadrupole couplings", "method": {"name": "r²SCAN+U+rVV10 (U = 2.5 eV on Fe)", "program": "dft", "known_error": "These runs use the DFT code's usual PAW data, as the ground state did."}, "notes": ["The gradients are for atoms at rest. Vzz is the tensor's principal value of largest size. A coupling is the size of eQVzz/h, for the isotope's tabulated quadrupole moment Q (Stone, IAEA, INDC(NDS)-0833, 2021). A site's number counts its element's sites in the structure's order.", "Spin–orbit coupling is left out, which can move the gradients at and beside Hg. In our tests it moved some heavy elements' by next to nothing, and Bi's in Bi₂Se₃ by over half.", "We haven't compared a gradient at Hg with measurement, so the known error doesn't cover it.", "The gradients are those of the magnetic state, whose order, uneven filling of the orbitals or slight distortion can give a site a gradient or an asymmetry that the structure's symmetry forbids. Where it makes a site's atoms differ, the largest is given. An NQR line leaves out the hyperfine field of that order, which would split it.", "The remaining notes are on the crystal's structure and ground state.", "In our tests on oxides, the gap in r²SCAN with a U missed measured ones by 0.5 eV on average, and was about as often too wide as too narrow.", "With spin–orbit coupling a gap in r²SCAN+U+rVV10 is usually too narrow, so it needn't be nearer the real one than the gap without.", "r²SCAN+U+rVV10 can choose the wrong magnetic order, or give one to a crystal that really has none."], "caution": "The crystal's structure or ground state is in some doubt; see the notes after the results.", "values": {"sites": {"Hg": {"Vzz_1e21_V_per_m2": 32.8, "asymmetry": 0.35, "Vzz_axis": "at 88° to its shortest bond (to O)", "isotope": "201Hg", "quadrupole_coupling_size_MHz": 307, "highest_NQR_line_MHz": 157}, "Fe": {"Vzz_1e21_V_per_m2": -1.72, "asymmetry": 0.48}, "O1": {"Vzz_1e21_V_per_m2": -9.91, "asymmetry": 0.09, "isotope": "17O", "quadrupole_coupling_size_MHz": 6.13, "highest_NQR_line_MHz": 1.84}, "O2": {"Vzz_1e21_V_per_m2": -8.91, "asymmetry": 0.4, "isotope": "17O", "quadrupole_coupling_size_MHz": 5.52, "highest_NQR_line_MHz": 1.61}, "O3": {"Vzz_1e21_V_per_m2": -5.03, "asymmetry": 0.69, "isotope": "17O", "quadrupole_coupling_size_MHz": 3.12, "highest_NQR_line_MHz": 0.868}}}, "structure": {"cell": {"a": 5.465, "b": 3.455, "c": 7.552, "beta": 106.28}, "sites": [["Hg", "2e", 0.2004, 0.25, 0.3534], ["Fe", "2e", 0.373, 0.25, 0.8405], ["O", "2e", 0.0579, 0.25, 0.6724], ["O", "2e", 0.5544, 0.25, 0.6672], ["O", "2e", 0.6682, 0.25, 0.0595]], "relaxed_in": "r²SCAN+U+rVV10 (U = 2.5 eV on Fe)", "starting_structure": "a calculated one from the Alexandria database"}, "ground_state": {"method": "r²SCAN+U+rVV10", "program": "dft", "energy_above_hull_meV_per_atom": 186, "magnetic_order": "antiferromagnetic"}, "notes_on_the_results": {"notes": ["The remaining notes are on the crystal's structure and ground state.", "The electrons with a U may settle in several states, and this is the lowest that a search found in this cell."]}, "run_times": {"this_property": ["r²SCAN+U+rVV10 single point with electric field gradients (10 atoms, 280 k-points, spin-polarised): 1.9 min on 4 vCPUs (Intel Xeon)."]}}